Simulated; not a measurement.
{"formula": "C8H10FeO4", "space_group": "P-1", "property": "effective masses", "method": {"name": "r²SCAN+rVV10 without spin–orbit coupling or phonons, as the bare bands' conductivity masses, averaged over each edge's carriers at 300 K", "program": "The DFT code and BoltzTraP2 26.3.1", "known_error": "We have no test on magnets or on bands as narrow as its electrons' and holes', whose masses depend strongly on the functional, and whose real carriers often hop as small polarons."}, "notes": ["A carrier's mass is the harmonic mean over directions.", "The distance to the next band is the least at one k-point, among the states within 0.1 eV of the edge.", "The moments are held in their order, which a real crystal may have lost at 300 K. Another order, even of nearly the same energy, can halve or double a heavy mass.", "Values are capped at 50 mₑ. A heavier mass is only rough, and the interpolation's noise can make it far too light.", "The remaining notes are on the crystal's structure and ground state.", "Without a U, the gap in r²SCAN+rVV10 of a compound with moments on an open d shell can be several times too narrow.", "r²SCAN+rVV10 can choose the wrong magnetic order, or give one to a crystal that really has none."], "caution": "Some of these results are doubtful; see the notes after them.", "structure": {"cell": {"a": 5.142, "b": 6.534, "c": 13.069, "alpha": 99.48, "beta": 100.93, "gamma": 102.25}, "sites": [["Fe", "2i", 0.2398, 0.3941, 0.4548], ["H", "2i", 0.0436, 0.9938, 0.1456], ["H", "2i", 0.0859, 0.9759, 0.6744], ["H", "2i", 0.1294, 0.704, 0.7859], ["H", "2i", 0.1629, 0.9408, 0.9612], ["H", "2i", 0.1771, 0.3449, 0.78], ["H", "2i", 0.258, 0.339, 0.9721], ["H", "2i", 0.312, 0.8234, 0.2188], ["H", "2i", 0.4708, 0.8476, 0.8466], ["H", "2i", 0.4514, 0.7593, 0.0336], ["H", "2i", 0.4853, 0.5107, 0.1552], ["C", "2i", 0.1678, 0.0074, 0.8899], ["C", "2i", 0.2681, 0.8644, 0.81], ["C", "2i", 0.2884, 0.9605, 0.7111], ["C", "2i", 0.3452, 0.2371, 0.9201], ["C", "2i", 0.3727, 0.8069, 0.6323], ["C", "2i", 0.3756, 0.3291, 0.8218], ["C", "2i", 0.4826, 0.1843, 0.7432], ["C", "2i", 0.5036, 0.2871, 0.6487], ["O", "2i", 0.1847, 0.6561, 0.5667], ["O", "2i", 0.293, 0.2424, 0.5733], ["O", "2i", 0.2763, 0.5782, 0.3476], ["O", "2i", 0.3784, 0.1773, 0.3635]], "relaxed_in": "r²SCAN+rVV10", "starting_structure": "a measured one from the Crystallography Open Database"}, "values": {"electron_mass_mₑ": "over 50", "electron_masses_by_direction_mₑ": {"at 2° from b": "over 50", "at 10° from a": "over 50", "normal to the ab plane": "over 50"}, "electron_mass_within_layers_mₑ": "over 50", "electron_density_of_states_mass_mₑ": 22, "effective_density_of_conduction_states_at_300_K_per_cm3": 2.7e+21, "distance_to_the_next_conduction_band_of_its_spin_eV": 0.01, "hole_mass_mₑ": 37, "hole_masses_by_direction_mₑ": {"along b": 12, "at 10° from c": "over 50", "at 3° from the normal to the bc plane": "over 50"}, "hole_mass_within_layers_mₑ": 25, "hole_density_of_states_mass_mₑ": 12, "effective_density_of_valence_states_at_300_K_per_cm3": 1e+21, "distance_to_the_next_valence_band_of_its_spin_eV": 0.91}, "ground_state": {"method": "r²SCAN+rVV10", "program": "dft", "energy_above_hull_meV_per_atom": 115, "magnetic_order": "antiferromagnetic"}, "notes_on_the_results": {"notes": ["Electrons: 260 mₑ at 2° from b, 3000 at 10° from a and over 100000 normal to the ab plane, with a harmonic mean of 710. Within the layers the mass runs from 260 mₑ at 2° from b to 3000 at 10° from a, with a harmonic mean of 470. Their density-of-states mass, with all bands and valleys, is 22.4 mₑ. At the edge's own wavevector, the next band of its spin lies 0.03 eV higher. Among the states within 0.1 eV of the edge, that vertical distance falls to about 0.01 eV.", "Holes: 12.4 mₑ along b, 1000 at 10° from c and 5200 at 3° from the normal to the bc plane, with a harmonic mean of 36.7. Within the layers the mass runs from 12.4 mₑ along b to 3900 at 12° from a, with a harmonic mean of 24.7, or 19.9 with the heavier counted as 50. Their density-of-states mass, with all bands and valleys, is 11.8 mₑ. At the edge's own wavevector, the next band of its spin lies 1.01 eV lower. Among the states within 0.1 eV of the edge, that vertical distance falls to about 0.91 eV.", "The gap of these bands, 0.66 eV, is well under HSE06's, 1.23, but HSE06 can overstate the gaps of such compounds, so either may be the nearer.", "The magnetic cell is twice as large as the crystal's primitive cell. That folds the bands, so the next band can be the same one, brought from another wavevector."]}, "run_times": {"this_property": ["r²SCAN+rVV10 single point with band energies, 4 runs (92 atoms, 64 k-points, spin-polarised): from 72 s (bands at 28 k-points) to 5.9 min (bands at 320 k-points) on 16 vCPUs (AMD EPYC), summing to 14 min.", "BoltzTraP2, band interpolation and Boltzmann transport (92 atoms, 8 bands, 38 irreducible k-points): 3 s on 4 vCPUs (AMD EPYC).", "Together these used 3.8 vCPU-hours."]}}